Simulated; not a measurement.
{"formula": "Ti12CoZn3", "space_group": "P4/mmm", "property": "magnetic ground state among collinear orders", "method": {"name": "r²SCAN", "program": "dft", "known_error": "On metals of V to Ni other than oxides and halides in our tests, it told rightly whether a magnet has a net moment or is an antiferromagnet in 82 of 96, made strong magnets' net moments 14% too large on average, and gave moments to 13 of 22 that have no magnetic order. Its competing phases and elements may have used any of our builds. Put on one zero, their energies agreed within 0.13 meV per atom in nine of ten, but about one magnetic run in fifty ended in another state."}, "notes": ["The moments are spins alone, and a site's is that within a sphere whose radius is about 0.4 of its atom's shortest bond.", "A label such as Ti1 counts that element's sites, in the structure's order.", "The polarisation is averaged over about 0.1 eV.", "Moments that are too large can reverse the polarisation's sign, as they do in iron.", "r²SCAN puts the magnetic metals Cr, Fe and Co too low in energy beside many of their compounds, so one that has been made can seem unstable, most of all where that element is among its competing phases.", "In our tests r²SCAN made most magnetic metals' net moments too large, a few by over half. A weak moment can be several times too large, and even a large one may not be real."], "caution": "Some of these results are doubtful; see the notes after them.", "structure": {"cell": {"a": 4.031, "c": 15.645}, "sites": [["Ti", "1a", 0, 0, 0], ["Ti", "1b", 0, 0, 0.5], ["Ti", "2g", 0, 0, 0.2454], ["Ti", "4i", 0, 0.5, 0.1173], ["Ti", "4i", 0, 0.5, 0.3731], ["Co", "1c", 0.5, 0.5, 0], ["Zn", "1d", 0.5, 0.5, 0.5], ["Zn", "2h", 0.5, 0.5, 0.2462]], "relaxed_in": "r²SCAN", "starting_structure": "a calculated one from the Alexandria database"}, "values": {"magnetic_order": "ferrimagnetic", "kind_of_order_is_decided_in_this_method": true, "net_moment_μB_per_formula_unit": 1.58, "magnetisation_T": 0.072, "site_moments_μB": {"Ti1": 0.34, "Ti2": 0.06, "Ti3": 0.42, "Ti4": 0.25, "Ti5": -0.26, "Co": [1.57, -1.57]}, "spin_polarisation_at_fermi_level_percent": 5, "list_of_orders": [{"order": "the ground state's order (spins opposed in half of the Co–Ti1 pairs at 2.86 Å, none of the Ti5–Ti5 pairs at 3.96 Å, all of the Co–Co pairs at 4.04 Å and all of the Ti1–Ti5 pairs at 6.15 Å)", "energy_meV_per_magnetic_atom": -27}, {"order": "parallel spins on Co with Ti3 opposed (0.4 μB on Ti)", "energy_meV_per_magnetic_atom": 0}, {"order": "spins opposed in none of the Co–Ti1 pairs at 2.86 Å, all of the Ti5–Ti5 pairs at 3.96 Å, none of the Co–Co pairs at 4.04 Å and none of the Ti1–Ti5 pairs at 6.15 Å (0.5 μB on Ti)", "energy_meV_per_magnetic_atom": 5.5}]}, "ground_state": {"method": "r²SCAN", "program": "dft", "energy_above_hull_meV_per_atom": 88}, "notes_on_the_results": {"notes": ["By their coarse meshes of k-points, the list's energies can be several meV off.", "Spins are opposed in all of the Co–Co pairs at 4.03 Å and in none at 5.70 Å.", "This is the lowest state found from eight collinear starts. The list's distances and energies, per Co, are from rougher runs with fewer k-points, on the structure relaxed from parallel spins. With the two compared states relaxed and with the full k-points, this state lies 34 meV per Co below the state that parallel spins led to. The list leaves out further states, from +7.7 up.", "In its magnetic order, a distortion shifts atoms by up to 0.02 Å, which is averaged out in the structure that is given."]}}